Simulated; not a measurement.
{"formula": "MgPtIn4", "space_group": "Cmcm", "property": "relaxed structure and formation energy", "method": {"name": "r²SCAN", "program": "dft", "known_error": "On alloys and other crystals with few anions or none in our tests, it missed measured formation enthalpies by 0.05 eV per atom and volumes by 1.5% on average. Its competing phases and elements may have used any of our builds. Put on one zero, their energies agreed within 0.13 meV per atom in nine of ten, but about one magnetic run in fifty ended in another state."}, "notes": ["A learned potential took the relaxation's first steps, and DFT finished it. No distortion of lower symmetry was looked for, except any that an order of spins or orbitals brings, so the crystal may be unstable against one.", "The hull is built from a list of measured and predicted phases of these elements, in the same method. Most of those were relaxed by a learned potential and then loosely by DFT, which in a few left the potential's cell as it was.", "In our tests the cohesive energies of 22 transition metals missed by 0.4 eV per atom on average, and a compound carries its elements' errors in proportion.", "The states at the Fermi level are averaged over about 0.1 eV.", "A label such as In1 counts that element's sites, in the structure's order.", "The formation energy is relative to hcp Mg, fcc Pt and tetragonal In."], "values": {"formation_energy_eV_per_atom": -0.341, "energy_above_hull_meV_per_atom": 38, "cohesive_energy_eV_per_atom": 3.17, "band_gap_eV": 0.0, "states_at_fermi_level_per_eV_per_atom": 0.27, "unenhanced_sommerfeld_coefficient_mJ_per_K2_per_mol_of_atoms": 0.63, "density_g_per_cm3": 8.26, "volume_Å3_per_atom": 22.73, "magnetic_order": "none", "formation_energy_with_spin_orbit_eV_per_atom": -0.334, "band_gap_with_spin_orbit_eV": 0.0, "states_at_fermi_level_with_spin_orbit_per_eV_per_atom": 0.27, "dimensions_of_bonding": 3, "is_polar": false, "nearest_neighbours_Å": {"Mg–Pt": 2.77, "Pt–In": 2.8, "In–In": 2.88}, "neighbours": {"Mg": "2 Pt at 2.77 Å (97° apart) and 11 In at 3.09 to 3.67 Å", "Pt": "2 Mg at 2.77 Å and 7 In (2 at 2.80, 1 at 2.81 and 4 at 2.82 Å)", "In1": "6 In (2 at 2.88 and 4 at 3.11 Å) and 4 Mg at 3.67 Å", "In2": "1 Pt at 2.81 Å, 1 Mg at 3.09 Å and 8 In (4 at 3.11 and 4 at 3.29 Å)", "In3": "3 Pt (1 at 2.80 and 2 at 2.82 Å), 6 In at 2.88 to 3.40 Å and 3 Mg (1 at 3.22 and 2 at 3.36 Å)"}, "lowest_mixture_of_other_formulas": [{"formula": "Mg7Pt4In5", "space_group": "P-6m2", "share_of_atoms": 0.381, "formation_energy_eV_per_atom": -0.631, "structure_is_from": "our own calculations"}, {"formula": "PtIn4", "space_group": "R-3m", "share_of_atoms": 0.357, "formation_energy_eV_per_atom": -0.373, "structure_is_from": "our own calculations"}, {"formula": "In", "space_group": "Cmce", "share_of_atoms": 0.262, "formation_energy_eV_per_atom": -0.019, "lies_below_the_elements_reference": true, "structure_is_by_analogy": true}], "energy_above_that_mixture_meV_per_atom": 38}, "structure": {"cell": {"a": 4.139, "b": 15.484, "c": 8.514}, "sites": [["Mg", "4c", 0, 0.3608, 0.25], ["Pt", "4c", 0, 0.7417, 0.25], ["In", "4a", 0, 0, 0], ["In", "4c", 0, 0.5603, 0.25], ["In", "8f", 0, 0.1839, 0.0503]], "relaxed_in": "r²SCAN", "before_relaxation": {"source": "a guess, made by putting other elements into another crystal's structure, and relaxing or resizing it with learned potentials", "space_group": "Cmcm", "cell": {"a": 4.056, "b": 15.762, "c": 8.472}, "sites": [["Mg", "4c", 0, 0.3608, 0.25], ["Pt", "4c", 0, 0.7383, 0.25], ["In", "4a", 0, 0, 0], ["In", "4c", 0, 0.5602, 0.25], ["In", "8f", 0, 0.1819, 0.0467]]}}, "notes_on_the_results": {"notes": ["The values with spin–orbit coupling rest on a further run, with no atom moved. All the others leave it out. The coupling's change in the states at the Fermi level is only rough, above all near a band's edge, since its tetrahedra aren't corrected for the bands' curvature.", "Another structure of this formula, one from Alexandria in space group I4/mcm, lies 28 meV per atom below the crystal. That structure has a formation energy of −0.369 eV per atom and 22.0 Å³ per atom, and is listed with 12 atoms in its primitive cell. On its own mesh of k-points, that structure's gap is zero in r²SCAN.", "The relaxed crystal is itself among the listed phases, one built by analogy with a form of SrPtIn₄.", "No moments survive from a start with parallel spins."]}, "run_times": {"relaxation_and_ground_state": ["The learned potential PET-MAD, first guess at the structure, which DFT may not use (12 atoms): 11 s on 4 vCPUs (AMD EPYC).", "r²SCAN single point, 3 runs (12 atoms): from 15 s (144 k-points, light settings) to 31 s (40 k-points, spin-polarised) on 4 vCPUs (Intel Xeon), summing to 73 s.", "r²SCAN single point (12 atoms, 400 k-points): 25 s on 16 vCPUs (Intel Xeon).", "r²SCAN relaxation, 2 runs (12 atoms, 6 steps): 9 s (160 k-points) and 49 s (400 k-points) on 16 vCPUs.", "r²SCAN single point with band energies (12 atoms, 192 k-points, bands at 168 k-points): 17 s on 16 vCPUs (Intel Xeon).", "r²SCAN single point with density of states (12 atoms, 80 k-points, 640-point k-mesh for the density of states): 23 s on 16 vCPUs (Intel Xeon).", "r²SCAN+SOC single point with density of states (12 atoms, 80 k-points, 640-point k-mesh for the density of states): 73 s on 16 vCPUs (Intel Xeon).", "Together these used 58 vCPU-minutes."]}}